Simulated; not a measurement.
{"formula": "ScNi6Ga6", "space_group": "Immm", "property": "relaxed structure and formation energy", "method": {"name": "r²SCAN", "program": "dft", "known_error": "On magnetic metals in our tests, it missed measured formation enthalpies by 0.08 eV per atom and volumes by 2% on average. Its competing phases and elements may have used any of our builds. Put on one zero, their energies agreed within 0.13 meV per atom in nine of ten, but about one magnetic run in fifty ended in another state."}, "notes": ["A learned potential took the relaxation's first steps, and DFT finished it. No distortion of lower symmetry was looked for, except any that an order of spins or orbitals brings, so the crystal may be unstable against one.", "The hull is built from a list of measured and predicted phases of these elements, in the same method. Most of those were relaxed by a learned potential and then loosely by DFT, which in a few left the potential's cell as it was.", "In our tests the cohesive energies of 22 transition metals missed by 0.4 eV per atom on average, and a compound carries its elements' errors in proportion.", "The states at the Fermi level are averaged over about 0.1 eV.", "A label such as Ni1 counts that element's sites, in the structure's order.", "The formation energy is relative to hcp Sc (ferromagnetic in r²SCAN, unlike the real metal; the moments lower that metal by about 40 meV per Sc atom), ferromagnetic fcc Ni and α-Ga.", "Our list of phases has no other structure of this formula, so none was compared."], "caution": "Some of these results are doubtful; see the notes after them.", "values": {"formation_energy_eV_per_atom": -0.476, "energy_above_hull_meV_per_atom": 6, "cohesive_energy_eV_per_atom": 4.24, "band_gap_eV": 0.0, "states_at_fermi_level_per_eV_per_atom": 0.54, "unenhanced_sommerfeld_coefficient_mJ_per_K2_per_mol_of_atoms": 1.28, "density_g_per_cm3": 7.99, "volume_Å3_per_atom": 13.04, "magnetic_order": "ferromagnetic", "kind_of_order_is_decided_in_this_method": false, "net_moment_μB_per_formula_unit": 0.75, "dimensions_of_bonding": 3, "is_polar": false, "nearest_neighbours_Å": {"Ni–Ga": 2.44, "Sc–Ga": 2.73}, "neighbours": {"Sc": "8 Ga (2 at 2.73, 4 at 2.90 and 2 at 2.91 Å) and 12 Ni (4 at 3.13 and 8 at 3.18 Å)", "Ni1": "6 Ga (2 at 2.46, 2 at 2.50 and 2 at 2.59 Å), 4 Ni at 2.46 Å and 2 Sc at 3.13 Å [distorted icosahedron]", "Ni2": "6 Ga (2 at 2.44, 2 at 2.49 and 2 at 2.56 Å), 4 Ni (2 at 2.46 and 2 at 2.47 Å) and 2 Sc at 3.18 Å [icosahedron]", "Ga1": "6 Ni (4 at 2.56 and 2 at 2.59 Å), 7 Ga (1 at 2.62, 2 at 3.03 and 4 at 3.10 Å) and 1 Sc at 2.73 Å", "Ga2": "6 Ni (4 at 2.49 and 2 at 2.50 Å), 7 Ga (1 at 2.69, 2 at 2.83 and 4 at 3.10 Å) and 1 Sc at 2.91 Å", "Ga3": "6 Ni (4 at 2.44 and 2 at 2.46 Å), 5 Ga (2 at 2.83, 2 at 3.03 and 1 at 3.05 Å) and 2 Sc at 2.90 Å"}, "lowest_mixture_of_other_formulas": [{"formula": "ScNi3Ga2", "space_group": "P6_3/mmc", "share_of_atoms": 0.462, "formation_energy_eV_per_atom": -0.555, "structure_is_from": "OQMD"}, {"formula": "Ni2Ga3", "space_group": "P-3m1", "share_of_atoms": 0.385, "formation_energy_eV_per_atom": -0.426, "structure_is_from": "the Materials Project"}, {"formula": "NiGa", "space_group": "P6/mmm", "share_of_atoms": 0.154, "formation_energy_eV_per_atom": -0.402, "structure_is_by_analogy": true}], "energy_above_that_mixture_meV_per_atom": 6}, "structure": {"cell": {"a": 4.933, "b": 8.075, "c": 8.512}, "sites": [["Sc", "2a", 0, 0, 0], ["Ni", "4h", 0, 0.2611, 0.5], ["Ni", "8k", 0.25, 0.25, 0.25], ["Ga", "4g", 0, 0.3381, 0], ["Ga", "4i", 0, 0, 0.3418], ["Ga", "4j", 0.5, 0, 0.1794]], "relaxed_in": "r²SCAN", "before_relaxation": {"source": "a calculated one from the Alexandria database", "space_group": "Immm", "cell": {"a": 4.986, "b": 8.172, "c": 8.632}, "sites": [["Sc", "2a", 0, 0, 0], ["Ni", "4h", 0, 0.2604, 0.5], ["Ni", "8k", 0.25, 0.25, 0.25], ["Ga", "4g", 0, 0.3367, 0], ["Ga", "4i", 0, 0, 0.341], ["Ga", "4j", 0.5, 0, 0.1774]]}}, "notes_on_the_results": {"notes": ["The NiGa in the mixture lies 41 meV per atom below a measured form, which is in space group Pm-3m (COD 1523760).", "The relaxed crystal is itself among the listed phases, one built by analogy with a form of ScFe₆Ga₆.", "The magnetic order is undecided, since the lowest states are too close to rank with confidence. DFT often gives a metal weak moments that the real one lacks, so this one's may not be real."]}, "run_times": {"relaxation_and_ground_state": ["The learned potential PET-OMat, first guess at the structure, which DFT may not use (13 atoms): 7 s on 4 vCPUs (AMD EPYC).", "r²SCAN single point, 5 runs (13 atoms): from 13 s (48 k-points, spin-polarised) to 25 s (180 k-points, spin-polarised, light settings) on 4 vCPUs (AMD EPYC), summing to 91 s.", "r²SCAN single point, 6 runs: from 12 s (13 atoms, 540 k-points) to 27 s (13 atoms, 180 k-points, spin-polarised, light settings) on 16 vCPUs (AMD EPYC), summing to 2.0 min.", "r²SCAN relaxation, 3 runs (13 atoms): from 17 s (540 k-points, 4 steps) to 34 s (540 k-points, spin-polarised, 4 steps) on 16 vCPUs, summing to 75 s.", "r²SCAN single point with band energies (13 atoms, 540 k-points, bands at 228 k-points, spin-polarised): 41 s on 16 vCPUs (Intel Xeon).", "Together these used 70 vCPU-minutes."]}}